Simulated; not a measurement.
{"formula": "CaCdSn", "space_group": "P-62m", "property": "plasma frequency and Fermi velocity", "method": {"name": "r²SCAN", "program": "The DFT code and BoltzTraP2 26.3.1", "known_error": "In our tests on 28 metals, its plasma frequencies missed the measured ones by 13% in the median and were mostly too high, most of all in the magnets Fe and FeSn, at 1.7 and 2.6 times the measured."}, "notes": ["BoltzTraP2 interpolated the bands from 495 irreducible k-points. The sums over the Fermi surface are at 300 K, without spin–orbit coupling. The plasma frequency is Drude's, unscreened. All electrons are taken to have one mean free path λ, which isn't calculated. Correlations that make electrons heavier are left out.", "The remaining notes are on the crystal's structure and ground state.", "A real form can lie above another if it is made at high pressure or temperature. DFT can also misrank two forms, as r²SCAN puts rutile above anatase, and hcp Co above bcc."], "caution": "Some of these results are doubtful; see the notes after them.", "structure": {"cell": {"a": 7.664, "c": 4.686}, "sites": [["Ca", "3f", 0.4251, 0, 0], ["Cd", "3g", 0.7478, 0, 0.5], ["Sn", "1a", 0, 0, 0], ["Sn", "2d", "1/3", "2/3", 0.5]], "relaxed_in": "r²SCAN", "starting_structure": "a calculated one from the Materials Project"}, "values": {"plasma_frequency_eV": 1.29, "rms_fermi_velocity_1e5_m_per_s": 3.72, "resistivity_times_mean_free_path_1e-16_ohm_m2": 125, "lowest_plasma_frequency_eV": 1.23, "highest_plasma_frequency_eV": 1.32, "resistivity_times_mean_free_path_along_best_axis_1e-16_ohm_m2": 113, "resistivity_times_mean_free_path_along_worst_axis_1e-16_ohm_m2": 161}, "ground_state": {"method": "r²SCAN", "program": "dft", "energy_above_hull_meV_per_atom": 14, "magnetic_order": "none"}, "notes_on_the_results": {"notes": ["The plasma frequency is 1.32 eV in the ab plane and 1.23 along c, with a root mean square of 1.29. On their own k-mesh, these sums have 0.12 states per eV and atom at the Fermi level.", "The resistivity times λ is 113 × 10⁻¹⁶ Ω m² in the ab plane and 161 along c, with a harmonic mean of 125.", "In this method it has few carriers, whose number rests on a slight overlap of the bands, so these figures are only rough.", "The remaining notes are on the crystal's structure and ground state.", "The crystal lies 14 meV per atom above another structure of this formula, one built by analogy with a form of CaHgSn, in space group P6_3mc."]}, "run_times": {"this_property": ["r²SCAN single point with band energies (9 atoms, 225 k-points, bands at 42 k-points): 28 s on 4 vCPUs (AMD EPYC).", "r²SCAN single point with band energies, 6 runs (9 atoms, 225 k-points): from 15 s (bands at 209 k-points) to 29 s (bands at 495 k-points) on 16 vCPUs (AMD EPYC), summing to 2.2 min.", "BoltzTraP2, band interpolation and Boltzmann transport, 4 runs (9 atoms, 4 bands): from 4 s (42 irreducible k-points) to 5 s (96 irreducible k-points) on 4 vCPUs (Intel Xeon), summing to 17 s.", "Together these used 38 vCPU-minutes."]}}